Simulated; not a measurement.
{"series": "A film of a polar (Pca2₁) fluorite-type crystal (001), 8 cation planes thick, at the polar bulk's lattice, between Rh(111) electrodes", "what_changes": "the film", "about": "These values are gathered from the members' own records, and the series may have further members that aren't given here. A pair of members is compared in the methods that have both. The methods disagree on it if two put it in opposite orders, each by more than any stated margin, and it's otherwise too close to tell if one is within that margin. Signs are counted likewise. A percentage is null where the mean size is within the margin. Agreement between methods doesn't show that they're right.", "quantities": [{"quantity": "the electron barrier at the top electrode, with the polarisation pointing towards it, with HSE06's band edges, in eV", "methods_and_checks": ["Each is a shorted, periodic stack at 0 K, relaxed in r²SCAN+rVV10 in VASP from one domain, with interfaces that the learned potential PET-MAD proposed. The other methods are single points on that structure. The electrodes are strained onto the film, by amounts and in cells that can differ between members. An alloy is one ordered arrangement. A stack with an electrode of pure Fe, Co or Ni has collinear spin, and any other has no spin, even if it's magnetic. A barrier is the distance from the Fermi level to the film's band edge, extrapolated to its outermost cations along the straight line of the electrostatic potential at its middle's atoms, whose slope is the field. In a polar (001) fluorite that line is fitted with a tail from each face, which falls to 31% a plane, so its field is the one that the middle would have without the faces' distortions. The values with HSE06's edges are r²SCAN+rVV10's, moved by HSE06's shift of the edge in the film's bulk, so for one bulk their changes are r²SCAN+rVV10's own. These ideal interfaces miss our marks against measured ones, which are rough, oxidised and full of defects. Our 52 barriers with HSE06's edges are a mean of 0.6 eV (28%) off, counting three that we couldn't calculate as wholly wrong, and their changes between electrodes 0.47 eV (94%), with 71% of signs right. In GaN the Fermi level always came out too near the valence band, by up to 1.2 eV. In our own tests, HSE06 in the whole stack differed from its edges alone by a mean of 0.15 eV, and by up to 0.7 (25%). An electrode twice as thick moved two stacks' barriers by up to 0.07 eV (3%), and Quantum ESPRESSO matched VASP's PBEsol barriers to a mean of 0.01 eV (under 1%). Faces of nearly the same energy can have very different barriers, and the search can miss a lower one. Between HfO₂, Hf₀.₅Zr₀.₅O₂ and ZrO₂ on one electrode, beyond the usual shift between those films, 30% of the barriers differed by over 0.25 eV (14% of their mean), and the worst by 2.5 eV, which can reverse the change on switching. So such a difference may come from the face that was found, and not from the film or electrode."], "members": [{"member": "HfO₂", "note": "Its cell has 79 Å², with an electrode strained by up to 6%.", "HSE06's edges on r²SCAN+rVV10's line-up": 3.57}, {"member": "Hf₀.₅Zr₀.₅O₂", "note": "Its cell has 79 Å², with an electrode strained by up to 5%.", "HSE06's edges on r²SCAN+rVV10's line-up": 3.21}, {"member": "ZrO₂", "note": "Its cell has 80 Å², with an electrode strained by up to 5%.", "HSE06's edges on r²SCAN+rVV10's line-up": 3.01}]}, {"quantity": "the electron barrier at the top electrode, with the polarisation pointing towards it, in eV", "methods_and_checks": ["Each is a shorted, periodic stack at 0 K, relaxed in r²SCAN+rVV10 in VASP from one domain, with interfaces that the learned potential PET-MAD proposed. The other methods are single points on that structure. The electrodes are strained onto the film, by amounts and in cells that can differ between members. An alloy is one ordered arrangement. A stack with an electrode of pure Fe, Co or Ni has collinear spin, and any other has no spin, even if it's magnetic. A barrier is the distance from the Fermi level to the film's band edge, extrapolated to its outermost cations along the straight line of the electrostatic potential at its middle's atoms, whose slope is the field. In a polar (001) fluorite that line is fitted with a tail from each face, which falls to 31% a plane, so its field is the one that the middle would have without the faces' distortions. These ideal interfaces miss our marks against measured ones, which are rough, oxidised and full of defects. Our 52 barriers with HSE06's edges are a mean of 0.6 eV (28%) off, counting three that we couldn't calculate as wholly wrong, and their changes between electrodes 0.47 eV (94%), with 71% of signs right. In GaN the Fermi level always came out too near the valence band, by up to 1.2 eV. In our own tests, HSE06 in the whole stack differed from its edges alone by a mean of 0.15 eV, and by up to 0.7 (25%). An electrode twice as thick moved two stacks' barriers by up to 0.07 eV (3%), and Quantum ESPRESSO matched VASP's PBEsol barriers to a mean of 0.01 eV (under 1%). Faces of nearly the same energy can have very different barriers, and the search can miss a lower one. Between HfO₂, Hf₀.₅Zr₀.₅O₂ and ZrO₂ on one electrode, beyond the usual shift between those films, 30% of the barriers differed by over 0.25 eV (14% of their mean), and the worst by 2.5 eV, which can reverse the change on switching. So such a difference may come from the face that was found, and not from the film or electrode."], "members": [{"member": "HfO₂", "note": "Its cell has 79 Å², with an electrode strained by up to 6%.", "r²SCAN+rVV10": 3.15, "PBEsol": 2.81, "LDA": 2.72, "RPBE": 2.94, "TASK": 3.74}, {"member": "Hf₀.₅Zr₀.₅O₂", "note": "Its cell has 79 Å², with an electrode strained by up to 5%.", "r²SCAN+rVV10": 2.79, "PBEsol": 2.48, "LDA": 2.43, "RPBE": 2.55, "TASK": 3.23}, {"member": "ZrO₂", "note": "Its cell has 80 Å², with an electrode strained by up to 5%.", "r²SCAN+rVV10": 2.6, "PBEsol": 2.3, "LDA": 2.25, "RPBE": 2.35, "TASK": 3.01}], "agreement": {"margin": 0.05, "all methods": {"on_each_member's_sign": {"agree": 3, "disagree": 0}, "on_each_pair's_order": {"agree": 3, "disagree": 0}}, "PBEsol against r²SCAN+rVV10": {"on_each_member's_sign": {"agree": 3, "disagree": 0}, "on_each_pair's_order": {"agree": 3, "disagree": 0}, "mean_difference": -0.317, "mean_absolute_difference_as_percent_of_the_mean_size": 11.1, "mean_absolute_difference_in_changes_between_members_as_percent_of_their_mean_size": 7.3}, "LDA against r²SCAN+rVV10": {"on_each_member's_sign": {"agree": 3, "disagree": 0}, "on_each_pair's_order": {"agree": 3, "disagree": 0}, "mean_difference": -0.38, "mean_absolute_difference_as_percent_of_the_mean_size": 13.3, "mean_absolute_difference_in_changes_between_members_as_percent_of_their_mean_size": 14.5}, "RPBE against r²SCAN+rVV10": {"on_each_member's_sign": {"agree": 3, "disagree": 0}, "on_each_pair's_order": {"agree": 3, "disagree": 0}, "mean_difference": -0.233, "mean_absolute_difference_as_percent_of_the_mean_size": 8.2, "mean_absolute_difference_in_changes_between_members_as_percent_of_their_mean_size": 7.3}, "TASK against r²SCAN+rVV10": {"on_each_member's_sign": {"agree": 3, "disagree": 0}, "on_each_pair's_order": {"agree": 3, "disagree": 0}, "mean_difference": 0.48, "mean_absolute_difference_as_percent_of_the_mean_size": 16.9, "mean_absolute_difference_in_changes_between_members_as_percent_of_their_mean_size": 32.7}}}, {"quantity": "the electron barrier at the top electrode, with the polarisation pointing away from it, with HSE06's band edges, in eV", "methods_and_checks": ["Each is a shorted, periodic stack at 0 K, relaxed in r²SCAN+rVV10 in VASP from one domain, with interfaces that the learned potential PET-MAD proposed. The other methods are single points on that structure. The electrodes are strained onto the film, by amounts and in cells that can differ between members. An alloy is one ordered arrangement. A stack with an electrode of pure Fe, Co or Ni has collinear spin, and any other has no spin, even if it's magnetic. A barrier is the distance from the Fermi level to the film's band edge, extrapolated to its outermost cations along the straight line of the electrostatic potential at its middle's atoms, whose slope is the field. In a polar (001) fluorite that line is fitted with a tail from each face, which falls to 31% a plane, so its field is the one that the middle would have without the faces' distortions. The values with HSE06's edges are r²SCAN+rVV10's, moved by HSE06's shift of the edge in the film's bulk, so for one bulk their changes are r²SCAN+rVV10's own. These ideal interfaces miss our marks against measured ones, which are rough, oxidised and full of defects. Our 52 barriers with HSE06's edges are a mean of 0.6 eV (28%) off, counting three that we couldn't calculate as wholly wrong, and their changes between electrodes 0.47 eV (94%), with 71% of signs right. In GaN the Fermi level always came out too near the valence band, by up to 1.2 eV. In our own tests, HSE06 in the whole stack differed from its edges alone by a mean of 0.15 eV, and by up to 0.7 (25%). An electrode twice as thick moved two stacks' barriers by up to 0.07 eV (3%), and Quantum ESPRESSO matched VASP's PBEsol barriers to a mean of 0.01 eV (under 1%). Faces of nearly the same energy can have very different barriers, and the search can miss a lower one. Between HfO₂, Hf₀.₅Zr₀.₅O₂ and ZrO₂ on one electrode, beyond the usual shift between those films, 30% of the barriers differed by over 0.25 eV (14% of their mean), and the worst by 2.5 eV, which can reverse the change on switching. So such a difference may come from the face that was found, and not from the film or electrode."], "members": [{"member": "HfO₂", "note": "Its cell has 79 Å², with an electrode strained by up to 6%.", "HSE06's edges on r²SCAN+rVV10's line-up": 2.87}, {"member": "Hf₀.₅Zr₀.₅O₂", "note": "Its cell has 79 Å², with an electrode strained by up to 5%.", "HSE06's edges on r²SCAN+rVV10's line-up": 2.65}, {"member": "ZrO₂", "note": "Its cell has 80 Å², with an electrode strained by up to 5%.", "HSE06's edges on r²SCAN+rVV10's line-up": 2.34}]}, {"quantity": "the electron barrier at the top electrode, with the polarisation pointing away from it, in eV", "methods_and_checks": ["Each is a shorted, periodic stack at 0 K, relaxed in r²SCAN+rVV10 in VASP from one domain, with interfaces that the learned potential PET-MAD proposed. The other methods are single points on that structure. The electrodes are strained onto the film, by amounts and in cells that can differ between members. An alloy is one ordered arrangement. A stack with an electrode of pure Fe, Co or Ni has collinear spin, and any other has no spin, even if it's magnetic. A barrier is the distance from the Fermi level to the film's band edge, extrapolated to its outermost cations along the straight line of the electrostatic potential at its middle's atoms, whose slope is the field. In a polar (001) fluorite that line is fitted with a tail from each face, which falls to 31% a plane, so its field is the one that the middle would have without the faces' distortions. These ideal interfaces miss our marks against measured ones, which are rough, oxidised and full of defects. Our 52 barriers with HSE06's edges are a mean of 0.6 eV (28%) off, counting three that we couldn't calculate as wholly wrong, and their changes between electrodes 0.47 eV (94%), with 71% of signs right. In GaN the Fermi level always came out too near the valence band, by up to 1.2 eV. In our own tests, HSE06 in the whole stack differed from its edges alone by a mean of 0.15 eV, and by up to 0.7 (25%). An electrode twice as thick moved two stacks' barriers by up to 0.07 eV (3%), and Quantum ESPRESSO matched VASP's PBEsol barriers to a mean of 0.01 eV (under 1%). Faces of nearly the same energy can have very different barriers, and the search can miss a lower one. Between HfO₂, Hf₀.₅Zr₀.₅O₂ and ZrO₂ on one electrode, beyond the usual shift between those films, 30% of the barriers differed by over 0.25 eV (14% of their mean), and the worst by 2.5 eV, which can reverse the change on switching. So such a difference may come from the face that was found, and not from the film or electrode."], "members": [{"member": "HfO₂", "note": "Its cell has 79 Å², with an electrode strained by up to 6%.", "r²SCAN+rVV10": 2.44, "PBEsol": 2.13, "LDA": 2.06, "RPBE": 2.26, "TASK": 2.96}, {"member": "Hf₀.₅Zr₀.₅O₂", "note": "Its cell has 79 Å², with an electrode strained by up to 5%.", "r²SCAN+rVV10": 2.23, "PBEsol": 1.94, "LDA": 1.9, "RPBE": 2.0, "TASK": 2.61}, {"member": "ZrO₂", "note": "Its cell has 80 Å², with an electrode strained by up to 5%.", "r²SCAN+rVV10": 1.93, "PBEsol": 1.65, "LDA": 1.61, "RPBE": 1.69, "TASK": 2.27}], "agreement": {"margin": 0.05, "all methods": {"on_each_member's_sign": {"agree": 3, "disagree": 0}, "on_each_pair's_order": {"agree": 3, "disagree": 0}}, "PBEsol against r²SCAN+rVV10": {"on_each_member's_sign": {"agree": 3, "disagree": 0}, "on_each_pair's_order": {"agree": 3, "disagree": 0}, "mean_difference": -0.293, "mean_absolute_difference_as_percent_of_the_mean_size": 13.3, "mean_absolute_difference_in_changes_between_members_as_percent_of_their_mean_size": 5.9}, "LDA against r²SCAN+rVV10": {"on_each_member's_sign": {"agree": 3, "disagree": 0}, "on_each_pair's_order": {"agree": 3, "disagree": 0}, "mean_difference": -0.343, "mean_absolute_difference_as_percent_of_the_mean_size": 15.6, "mean_absolute_difference_in_changes_between_members_as_percent_of_their_mean_size": 11.8}, "RPBE against r²SCAN+rVV10": {"on_each_member's_sign": {"agree": 3, "disagree": 0}, "on_each_pair's_order": {"agree": 3, "disagree": 0}, "mean_difference": -0.217, "mean_absolute_difference_as_percent_of_the_mean_size": 9.8, "mean_absolute_difference_in_changes_between_members_as_percent_of_their_mean_size": 11.8}, "TASK against r²SCAN+rVV10": {"on_each_member's_sign": {"agree": 3, "disagree": 0}, "on_each_pair's_order": {"agree": 3, "disagree": 0}, "mean_difference": 0.413, "mean_absolute_difference_as_percent_of_the_mean_size": 18.8, "mean_absolute_difference_in_changes_between_members_as_percent_of_their_mean_size": 35.3}}}, {"quantity": "the upward polarisation in the film's middle, as a share of the bulk's at the same strain, after relaxing from the upward state", "methods_and_checks": ["Each is a shorted, periodic stack at 0 K, relaxed in r²SCAN+rVV10 in VASP from one domain, with interfaces that the learned potential PET-MAD proposed. The other methods are single points on that structure. The electrodes are strained onto the film, by amounts and in cells that can differ between members. An alloy is one ordered arrangement. A stack with an electrode of pure Fe, Co or Ni has collinear spin, and any other has no spin, even if it's magnetic. The barriers' changes on switching also miss our mark. Eight are a mean of 0.7 eV (130%) from measured ones, which is worse than guessing no change. SrRuO₃'s screening length on BaTiO₃ is 2.1 and 3.4 times two measured ones. An electrode twice as thick moved two stacks' changes by 0.05 eV (14 and 10%). Faces of nearly the same energy can have very different barriers, and the search can miss a lower one. Between HfO₂, Hf₀.₅Zr₀.₅O₂ and ZrO₂ on one electrode, beyond the usual shift between those films, 30% of the barriers differed by over 0.25 eV (14% of their mean), and the worst by 2.5 eV, which can reverse the change on switching. So such a difference may come from the face that was found, and not from the film or electrode."], "members": [{"member": "HfO₂", "note": "Its cell has 79 Å², with an electrode strained by up to 6%.", "r²SCAN+rVV10": 1.1}, {"member": "Hf₀.₅Zr₀.₅O₂", "note": "Its cell has 79 Å², with an electrode strained by up to 5%.", "r²SCAN+rVV10": 1.08}, {"member": "ZrO₂", "note": "Its cell has 80 Å², with an electrode strained by up to 5%.", "r²SCAN+rVV10": 1.13}]}, {"quantity": "the top electrode's electron barrier with the polarisation pointing away from it, less that with it pointing towards it, in eV", "methods_and_checks": ["Each is a shorted, periodic stack at 0 K, relaxed in r²SCAN+rVV10 in VASP from one domain, with interfaces that the learned potential PET-MAD proposed. The other methods are single points on that structure. The electrodes are strained onto the film, by amounts and in cells that can differ between members. An alloy is one ordered arrangement. A stack with an electrode of pure Fe, Co or Ni has collinear spin, and any other has no spin, even if it's magnetic. A barrier is the distance from the Fermi level to the film's band edge, extrapolated to its outermost cations along the straight line of the electrostatic potential at its middle's atoms, whose slope is the field. In a polar (001) fluorite that line is fitted with a tail from each face, which falls to 31% a plane, so its field is the one that the middle would have without the faces' distortions. A cubic electrode on a perovskite starts from one registry in both polarities, and otherwise each polarity has its own lowest interfaces. A change in their bonding can outweigh the imperfect screening, and reverse the sign. The barriers' changes on switching also miss our mark. Eight are a mean of 0.7 eV (130%) from measured ones, which is worse than guessing no change. SrRuO₃'s screening length on BaTiO₃ is 2.1 and 3.4 times two measured ones. An electrode twice as thick moved two stacks' changes by 0.05 eV (14 and 10%). Faces of nearly the same energy can have very different barriers, and the search can miss a lower one. Between HfO₂, Hf₀.₅Zr₀.₅O₂ and ZrO₂ on one electrode, beyond the usual shift between those films, 30% of the barriers differed by over 0.25 eV (14% of their mean), and the worst by 2.5 eV, which can reverse the change on switching. So such a difference may come from the face that was found, and not from the film or electrode."], "members": [{"member": "HfO₂", "note": "Its cell has 79 Å², with an electrode strained by up to 6%.", "r²SCAN+rVV10": -0.7, "PBEsol": -0.67, "LDA": -0.66, "RPBE": -0.68, "TASK": -0.77}, {"member": "Hf₀.₅Zr₀.₅O₂", "note": "Its cell has 79 Å², with an electrode strained by up to 5%.", "r²SCAN+rVV10": -0.56, "PBEsol": -0.54, "LDA": -0.53, "RPBE": -0.54, "TASK": -0.62}, {"member": "ZrO₂", "note": "Its cell has 80 Å², with an electrode strained by up to 5%.", "r²SCAN+rVV10": -0.67, "PBEsol": -0.65, "LDA": -0.64, "RPBE": -0.66, "TASK": -0.74}], "agreement": {"margin": 0.05, "all methods": {"on_each_member's_sign": {"agree": 3, "disagree": 0}, "on_each_pair's_order": {"agree": 2, "disagree": 0, "too_close_to_tell": 1}}, "PBEsol against r²SCAN+rVV10": {"on_each_member's_sign": {"agree": 3, "disagree": 0}, "on_each_pair's_order": {"agree": 2, "disagree": 0, "too_close_to_tell": 1}, "mean_difference": 0.0233, "mean_absolute_difference_as_percent_of_the_mean_size": 3.6, "mean_absolute_difference_in_changes_between_members_as_percent_of_their_mean_size": 7.1}, "LDA against r²SCAN+rVV10": {"on_each_member's_sign": {"agree": 3, "disagree": 0}, "on_each_pair's_order": {"agree": 2, "disagree": 0, "too_close_to_tell": 1}, "mean_difference": 0.0333, "mean_absolute_difference_as_percent_of_the_mean_size": 5.2, "mean_absolute_difference_in_changes_between_members_as_percent_of_their_mean_size": 7.1}, "RPBE against r²SCAN+rVV10": {"on_each_member's_sign": {"agree": 3, "disagree": 0}, "on_each_pair's_order": {"agree": 2, "disagree": 0, "too_close_to_tell": 1}, "mean_difference": 0.0167, "mean_absolute_difference_as_percent_of_the_mean_size": 2.6, "mean_absolute_difference_in_changes_between_members_as_percent_of_their_mean_size": 7.1}, "TASK against r²SCAN+rVV10": {"on_each_member's_sign": {"agree": 3, "disagree": 0}, "on_each_pair's_order": {"agree": 2, "disagree": 0, "too_close_to_tell": 1}, "mean_difference": -0.0667, "mean_absolute_difference_as_percent_of_the_mean_size": 10.4, "mean_absolute_difference_in_changes_between_members_as_percent_of_their_mean_size": 7.1}}}, {"quantity": "the top electrode's effective screening length, in Å", "methods_and_checks": ["Each is a shorted, periodic stack at 0 K, relaxed in r²SCAN+rVV10 in VASP from one domain, with interfaces that the learned potential PET-MAD proposed. The other methods are single points on that structure. The electrodes are strained onto the film, by amounts and in cells that can differ between members. An alloy is one ordered arrangement. A stack with an electrode of pure Fe, Co or Ni has collinear spin, and any other has no spin, even if it's magnetic. A barrier is the distance from the Fermi level to the film's band edge, extrapolated to its outermost cations along the straight line of the electrostatic potential at its middle's atoms, whose slope is the field. In a polar (001) fluorite that line is fitted with a tail from each face, which falls to 31% a plane, so its field is the one that the middle would have without the faces' distortions. The effective screening length is ε₀ times the barrier's change on switching, over the displacement field's. A cubic electrode on a perovskite starts from one registry in both polarities, and otherwise each polarity has its own lowest interfaces. A change in their bonding can outweigh the imperfect screening, and reverse the sign. The barriers' changes on switching also miss our mark. Eight are a mean of 0.7 eV (130%) from measured ones, which is worse than guessing no change. SrRuO₃'s screening length on BaTiO₃ is 2.1 and 3.4 times two measured ones. An electrode twice as thick moved two stacks' changes by 0.05 eV (14 and 10%). Faces of nearly the same energy can have very different barriers, and the search can miss a lower one. Between HfO₂, Hf₀.₅Zr₀.₅O₂ and ZrO₂ on one electrode, beyond the usual shift between those films, 30% of the barriers differed by over 0.25 eV (14% of their mean), and the worst by 2.5 eV, which can reverse the change on switching. So such a difference may come from the face that was found, and not from the film or electrode."], "members": [{"member": "HfO₂", "note": "Its cell has 79 Å², with an electrode strained by up to 6%.", "r²SCAN+rVV10": -0.05}, {"member": "Hf₀.₅Zr₀.₅O₂", "note": "Its cell has 79 Å², with an electrode strained by up to 5%.", "r²SCAN+rVV10": -0.041}, {"member": "ZrO₂", "note": "Its cell has 80 Å², with an electrode strained by up to 5%.", "r²SCAN+rVV10": -0.047}]}, {"quantity": "the field along the polarisation, in MV/cm", "methods_and_checks": ["Each is a shorted, periodic stack at 0 K, relaxed in r²SCAN+rVV10 in VASP from one domain, with interfaces that the learned potential PET-MAD proposed. The other methods are single points on that structure. The electrodes are strained onto the film, by amounts and in cells that can differ between members. An alloy is one ordered arrangement. A stack with an electrode of pure Fe, Co or Ni has collinear spin, and any other has no spin, even if it's magnetic. A barrier is the distance from the Fermi level to the film's band edge, extrapolated to its outermost cations along the straight line of the electrostatic potential at its middle's atoms, whose slope is the field. In a polar (001) fluorite that line is fitted with a tail from each face, which falls to 31% a plane, so its field is the one that the middle would have without the faces' distortions. A cubic electrode on a perovskite starts from one registry in both polarities, and otherwise each polarity has its own lowest interfaces. A change in their bonding can outweigh the imperfect screening, and reverse the sign. The barriers' changes on switching also miss our mark. Eight are a mean of 0.7 eV (130%) from measured ones, which is worse than guessing no change. SrRuO₃'s screening length on BaTiO₃ is 2.1 and 3.4 times two measured ones. An electrode twice as thick moved two stacks' changes by 0.05 eV (14 and 10%). Faces of nearly the same energy can have very different barriers, and the search can miss a lower one. Between HfO₂, Hf₀.₅Zr₀.₅O₂ and ZrO₂ on one electrode, beyond the usual shift between those films, 30% of the barriers differed by over 0.25 eV (14% of their mean), and the worst by 2.5 eV, which can reverse the change on switching. So such a difference may come from the face that was found, and not from the film or electrode."], "members": [{"member": "HfO₂", "note": "Its cell has 79 Å², with an electrode strained by up to 6%.", "r²SCAN+rVV10": 4.04, "PBEsol": 3.87, "LDA": 3.81, "RPBE": 3.93, "TASK": 4.42}, {"member": "Hf₀.₅Zr₀.₅O₂", "note": "Its cell has 79 Å², with an electrode strained by up to 5%.", "r²SCAN+rVV10": 3.18, "PBEsol": 3.07, "LDA": 3.02, "RPBE": 3.11, "TASK": 3.53}, {"member": "ZrO₂", "note": "Its cell has 80 Å², with an electrode strained by up to 5%.", "r²SCAN+rVV10": 3.83, "PBEsol": 3.7, "LDA": 3.66, "RPBE": 3.73, "TASK": 4.2}], "agreement": {"margin": 0.3, "all methods": {"on_each_member's_sign": {"agree": 3, "disagree": 0}, "on_each_pair's_order": {"agree": 2, "disagree": 0, "too_close_to_tell": 1}}, "PBEsol against r²SCAN+rVV10": {"on_each_member's_sign": {"agree": 3, "disagree": 0}, "on_each_pair's_order": {"agree": 2, "disagree": 0, "too_close_to_tell": 1}, "mean_difference": -0.137, "mean_absolute_difference_as_percent_of_the_mean_size": 3.7, "mean_absolute_difference_in_changes_between_members_as_percent_of_their_mean_size": 7.0}, "LDA against r²SCAN+rVV10": {"on_each_member's_sign": {"agree": 3, "disagree": 0}, "on_each_pair's_order": {"agree": 2, "disagree": 0, "too_close_to_tell": 1}, "mean_difference": -0.187, "mean_absolute_difference_as_percent_of_the_mean_size": 5.1, "mean_absolute_difference_in_changes_between_members_as_percent_of_their_mean_size": 8.1}, "RPBE against r²SCAN+rVV10": {"on_each_member's_sign": {"agree": 3, "disagree": 0}, "on_each_pair's_order": {"agree": 2, "disagree": 0, "too_close_to_tell": 1}, "mean_difference": -0.0933, "mean_absolute_difference_as_percent_of_the_mean_size": 2.5, "mean_absolute_difference_in_changes_between_members_as_percent_of_their_mean_size": 4.7}, "TASK against r²SCAN+rVV10": {"on_each_member's_sign": {"agree": 3, "disagree": 0}, "on_each_pair's_order": {"agree": 2, "disagree": 0, "too_close_to_tell": 1}, "mean_difference": 0.367, "mean_absolute_difference_as_percent_of_the_mean_size": 10.0, "mean_absolute_difference_in_changes_between_members_as_percent_of_their_mean_size": 3.5}}}]}